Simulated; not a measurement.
{"formula": "ZnAlPS", "space_group": "R3m", "property": "quasiparticle band gap", "method": {"name": "G₀W₀ from r²SCAN, without phonons or spin–orbit coupling, but for the values that name the coupling", "program": "dft", "known_error": "In our tests on 44 semiconductors without heavy atoms, none an oxide, G₀W₀ from r²SCAN missed the measured band gap by 0.15 eV on average, and was more often too wide."}, "notes": ["For the gap with spin–orbit coupling, each band edge is moved as the coupling moves it in r²SCAN.", "The DFT code gives the quasiparticle levels, and our own scripts extrapolate them in plane waves and k-points and interpolate them onto a denser mesh of k-points.", "Coordinates of k are in the reciprocal axes of the conventional cell."], "values": {"band_gap_eV": 3.41, "gap_type": "indirect", "valence_top_at": "Γ", "conduction_bottom_at": "zone-boundary point k = (0, 0.5, 1)", "least_direct_gap_eV": 3.47, "least_direct_gap_at": "Γ", "numerical_error_eV": 0.06, "quasiparticle_weight_at_valence_top": 0.78, "quasiparticle_weight_at_conduction_bottom": 0.81, "gap_between_the_same_states_in_r²SCAN_eV": 2.57, "gap_between_the_same_states_with_bare_exchange_eV": 8.4, "band_gap_with_spin_orbit_eV": 3.39, "least_direct_gap_with_spin_orbit_eV": 3.45}, "structure": {"cell": {"a": 3.847, "c": 18.768}, "sites": [["Zn", "3a", 0, 0, 0], ["Al", "3a", 0, 0, 0.4977], ["P", "3a", 0, 0, 0.1243], ["S", "3a", 0, 0, 0.6207]], "relaxed_in": "r²SCAN", "starting_structure": "a calculated one, made by putting other elements into a structure from the Materials Project or the Crystallography Open Database and relaxing it with the learned potential PET-OMat"}, "ground_state": {"method": "r²SCAN", "program": "dft", "energy_above_hull_meV_per_atom": 0, "band_gap_eV": 2.56, "magnetic_order": "none"}, "notes_on_the_results": {"notes": ["On 196 k-points, with the screening and the empty bands cut off at 100 eV, G₀W₀'s gap is an unconverged 3.22 eV. Extrapolating the mesh, from 128 and 196 points, changes that by +0.01 eV. Extrapolating the basis, by runs with harder PAW files and cutoffs of up to 400 eV on a coarser mesh, and by a remainder that is fitted to higher cutoffs in small cells, changes it by +0.18 eV. The numerical error is about ±0.06 eV, mostly from the basis."]}, "run_times": {"this_property": ["G₀W₀@r²SCAN quasiparticle energies with their ground state, 7 runs (4 atoms): from 5 s (4 k-points, 195 bands, 100 eV screening cutoff) to 56 s (196 k-points, 195 bands, 100 eV screening cutoff) on 4 vCPUs (AMD EPYC), summing to 2.4 min.", "r²SCAN single point with band energies (4 atoms, 108 k-points, bands at 38 k-points): 6 s on 4 vCPUs (AMD EPYC).", "r²SCAN+SOC single point with band energies (4 atoms, 108 k-points, with a search for the band edges over many further k-points): 10 s on 4 vCPUs (AMD EPYC).", "Together these used 11 vCPU-minutes."]}}